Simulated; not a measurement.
{"formula": "LiNb2O4", "space_group": "Pnnm", "property": "magnetic ground state among collinear orders", "method": {"name": "r²SCAN", "program": "dft", "known_error": "On oxides and halides that come out as metals without a U in our tests, it told rightly whether a magnet has a net moment or is an antiferromagnet in 25 of 44, and gave moments to 32 of 38 that have no magnetic order. Its competing phases and elements may have used one too. Put on one zero, their energies agreed within 0.13 meV per atom in nine of ten, but about one magnetic run in fifty ended in another state."}, "notes": ["The moments are spins alone, and a site's is that within a sphere whose radius is about 0.4 of its atom's shortest bond.", "Without a U, r²SCAN can turn an insulating oxide or halide with moments into a metal.", "r²SCAN can give a metal moments that are too large, or that the real one lacks, and can choose the wrong order."], "caution": "Some of these results are doubtful; see the notes after them.", "values": {"magnetic_order": "ferromagnetic", "kind_of_order_is_decided_in_this_method": false, "net_moment_μB_per_formula_unit": 0.21, "magnetisation_T": 0.032, "site_moments_μB": {"Nb": 0.04}, "spin_polarisation_at_fermi_level_percent": -45}, "structure": {"cell": {"a": 5.101, "b": 10.465, "c": 2.933}, "sites": [["Li", "2a", 0, 0, 0], ["Nb", "4g", 0.3546, 0.2434, 0], ["O", "4g", 0.3018, 0.8628, 0], ["O", "4g", 0.329, 0.6286, 0]], "relaxed_in": "r²SCAN", "starting_structure": "a calculated one from the Materials Project"}, "ground_state": {"method": "r²SCAN", "program": "dft", "energy_above_hull_meV_per_atom": 103}, "notes_on_the_results": {"notes": ["The polarisation is averaged over about 0.1 eV, and is negative since it favours the minority spin.", "The magnetic order is undecided, since a rougher run with opposed spins, which are slight within the atomic spheres, ended near or below parallel spins and wasn't followed up. The values are for the lowest of the other states.", "No state is clearly lower than this one, of those found from seven collinear starts. One rougher run, whose opposed spins are slight within the atomic spheres, ended 0.3 meV per Nb above parallel spins, and isn't counted among the other states."]}}